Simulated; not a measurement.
{"property": "capture of carriers at a defect's level", "host": "β-Si₃N₄", "formula": "Si3N4", "space_group": "P6_3/m", "defect": "Sb on a site of N", "symbol": "Sb_N", "level": "(-2/-3)", "lies_on": "site 2 of N's 2 kinds (3 Si at a mean 1.74 Å in the crystal)", "series": ["Capture at the levels of Sb_N in β-Si₃N₄", "Capture at the (-2/-3) level of Sb_N in β-Si₃N₄, alone and with a neighbouring defect", "Capture at the (-2/-3) level of defects on a site of N in β-Si₃N₄", "Capture at the (-2/-3) level of Sb on an anion's site, in several hosts"], "method": "Every value is calculated by DFT, and not measured, in our plane-wave PAW DFT code. Each is under its method's name: the screened hybrid HSE06; DD-r²SCAN, which is r²SCAN with a share of 1/ε∞ = 0.248 of unscreened exact exchange; the middle-range hybrid HISS; or plain r²SCAN, whose gap is too narrow. The cell has 168 sites, on r²SCAN's lattice, with one mean-value k-point and smooth cutoffs centred on 480 eV (HSE06 and HISS) and 510 eV (DD-r²SCAN and r²SCAN). Each charge's start came from a search of many sites, shapes and spins in r²SCAN and HSE06. HSE06 relaxed those starts. To find two states that a downhill path joins, one charge's structure is then given the other charge and relaxed. Each method relaxed both states at those spins, and followed each along the line through the minima, with closed shells kept unpolarised. Lower electronic states were searched for at both minima's structures, and not at the other points. The points take a looser SCF tolerance than the default, which moved a test's energy by under 0.2 meV. Where the carrier leaves its orbital on the defect, the difference of the two curves is extended as a straight line. Levels have Kumagai and Oba's correction (Phys. Rev. B 89, 195205), and count from that method's own band edges. The ions beyond the cell are added, as a second vibration that a point charge displaces, to the relaxation energies, Huang–Rhys factors, light, barriers and cross-sections. Cross-sections follow Alkauskas, Yan and Van de Walle (Phys. Rev. B 90, 075202), on each method's anharmonic curves. All take HSE06's electron–phonon coupling with the bands within 26 meV of the edge, uncorrected for the cell's charge, and a point charge's Sommerfeld factor at HSE06's harmonic mean mass. That analysis is by our own code. There is no spin–orbit coupling, dispersion term, vibrational entropy or narrowing of the gap by vibrations.", "lab_check": {"result": "This kind missed most of the marks that were set before it was compared with measurements. Only its levels passed. The figures are HSE06's, mostly for Si, Ge and GaN, and no gate oxide or silicon nitride was checked.", "levels": "Passed in HSE06 and DD-r²SCAN, and missed in the other two. 55 of 57 were found, and missed by 0.13 eV on average (10% of the gap), and by up to 0.67. DD-r²SCAN's missed by 0.13, HISS's by 0.18 and r²SCAN's by 0.28. Differences within a host missed by 0.14 eV, which is 90% of their mean size, though those over 0.2 eV had the right sign in 93% of pairs. The only three in oxides (Ga₂O₃ and ZnO) were all about 0.4 eV too shallow (34 to 71% of their depth). HSE06's gaps of GaN and AlN are 8% too narrow, and the other hybrids' 5 to 16% too wide. Oxides' gaps may be further off.", "relaxation_energies": "Missed. 20 were too large by 0.17 eV on average (53% of the measured mean), as an offset and not a factor, and the other hybrids' were larger still. In GaN about 0.07 eV of that comes from how the measured ones are defined. Changes within a host were good to 28%, and those over 0.1 eV had the right sign in 96% of pairs. Ten phonon energies were 37% too low, largely as they leave out the ions beyond the cell.", "light": "Missed. All 16 energies were too low, by 0.45 eV on average (17%; DD-r²SCAN's missed by 12% and HISS's by 11%) and by up to 1.3 in ZnO, though changes over 0.2 eV within a host all had the right sign. Ten widths in GaN were within 11% on average, but their order was unreliable.", "cross_sections": "Missed badly. 30 of 44 got a value. The 16 that release under three times their relaxation energy were off by a median factor of 10, and by up to 10⁵. The other 14 were off by a median factor of about 6,000, and by up to 10¹⁰ or more, nearly all too low, as were all 7 at attractive centres.", "barriers": "Missed. The cross-sections' own had a value for only 11, which missed by 0.02 eV on average, or as much as their size. Of the 16 classical barriers on the curves, 8 were under 0.1 eV, and the rest were 0.12 to 2.3 eV. So a high barrier or a small cross-section here doesn't show that the real capture is slow."}, "known_error": "A random sample, of 69 levels of 25 defects, was repeated in HSE06 in a cell about twice as large, at one k-point. In gaps over 2 eV the levels moved by 0.3% of the gap on average, the relaxation energies by 1.5% of their mean and the barriers by 5% of theirs. In narrower gaps those were 1.3%, 7% and 27%, the last mostly in a few cases. Cross-sections typically moved under twofold, but at worst by over 10⁵ (in Ge). By the later, fuller set of those repeats, about one in nine distances between the minima, and one in seven Huang–Rhys factors, moved by 10% or more. Searching 26 crossings in all coordinates changed their barriers by about 20% of their mean, and lowered 5 by over 0.1 eV. In a small cell, VASP's HSE06 repeated 172 sums of the two relaxation energies to 0.3% of their mean in the wider gaps, and to 0.5% in the narrower. In one more it ended in another electronic state, and was 55% higher. A barrier that rests on an extended curve is rough. Searching 47 defects again, with three times the random moves, found a state that was over 0.1 eV lower at 5 of their 154 stable charges (3%), all in oxides.", "definitions": "Q is the mass-weighted distance along the straight line from the higher charge's minimum (x = 0) to the lower's (x = 1). A charge's relaxation energy is its energy at the other's structure above its own minimum. Its phonon energy is from the cell's curvature along Q about that minimum, and its Huang–Rhys factor counts the phonons in its relaxation. A barrier on the curves is the least classical energy at which the two states meet, with the carrier at its band's edge. Tunnelling or a crossing off the line can make a real activation energy far lower, and a repulsive centre's field adds to it. Marcus's is (released − λ)²/4λ, for the mean relaxation energy λ, where the two are within twofold. A capture is inverted if it releases more than the final charge's relaxation energy. Light's energies are vertical ones, between the level and that band's edge. They're given where they lie in the gap and both charges keep the carrier on the defect, and don't show that it glows. A width is at half height, for a Gaussian. It takes one vibration along the line for all those in the cell, and so is narrower than they would give wherever soft and stiff ones both take part. A cross-section is for direct capture by many phonons alone, into one final structure, and is the coefficient over √(3kT/m), with the density-of-states mass. It leaves out capture through excited or hydrogen-like states, other vibrations, Auger capture and light, so a real one can be far larger. The carrier is taken to be in its band, though many oxides trap holes by themselves. A host's atom between the sites, with an empty site beside it, has sometimes just swung aside by about 1 Å, with its bonds whole. A small v is a vacancy.", "notes_with_values_in_HSE06_unless_they_name_another_method": ["Some of these results are doubtful; see the notes after them."], "band_gap_eV": {"HSE06": 5.77, "DD-r²SCAN": 6.95, "HISS": 6.62, "r²SCAN": 4.99}, "level_above_valence_band_eV": {"HSE06": 5.23, "DD-r²SCAN": 5.94, "HISS": 6.04, "r²SCAN": 4.57}, "distance_between_the_minima_u½Å": {"HSE06": 4.51, "DD-r²SCAN": 4.79, "HISS": 5.06, "r²SCAN": 4.18}, "longest_move_of_an_atom_Å": {"HSE06": 0.34, "DD-r²SCAN": 0.37, "HISS": 0.38, "r²SCAN": 0.33}, "part_of_each_relaxation_energy_from_ions_beyond_the_cell_eV": 0.21, "states": [{"charge": -2, "net_spin_μB": 0, "structure_in_HSE06": "One Sb lies between the sites, with 5 Si at 2.37 to 2.99 Å and 4 N at 2.71 to 2.99 Å. A 3-fold site of N is empty, 1.84 Å from the Sb. Of the host's other atoms, these have drawn together: Si–Si from 3.05 to 2.44 Å. Of the host's other atoms, these have drawn apart: N–Si from 1.74 to 2.71 Å.", "relaxation_energy_eV": {"HSE06": 1.1, "DD-r²SCAN": 1.24, "HISS": 1.32, "r²SCAN": 1.06}, "phonon_energy_meV": {"HSE06": 23, "DD-r²SCAN": 25, "HISS": 25, "r²SCAN": 24}, "Huang_Rhys_factor": {"HSE06": 40.0, "DD-r²SCAN": 44.0, "HISS": 47.0, "r²SCAN": 37.0}}, {"charge": -3, "net_spin_μB": 1, "structure_in_HSE06": "One Sb lies between the sites, with 5 Si at 2.40 to 3.04 Å and 6 N at 2.75 to 3.04 Å. A 3-fold site of N is empty, 2.09 Å from the Sb. Of the host's other atoms, these have drawn together: Si–Si from 3.05 to 2.40 Å and Si–N from 3.11 to 2.01 Å. Of the host's other atoms, these have drawn apart: N–Si from 1.74 to 2.77 Å.", "relaxation_energy_eV": {"HSE06": 0.87, "DD-r²SCAN": 0.92, "HISS": 0.93, "r²SCAN": 0.81}, "phonon_energy_meV": {"HSE06": 24, "DD-r²SCAN": 24, "HISS": 25, "r²SCAN": 23}, "Huang_Rhys_factor": {"HSE06": 29.0, "DD-r²SCAN": 31.0, "HISS": 31.0, "r²SCAN": 28.0}}], "electron_capture": {"reaction": "Sb_N(-2) + e⁻ → Sb_N(-3)", "centre": "repulsive", "energy_released_eV": {"HSE06": 0.54, "DD-r²SCAN": 1.01, "HISS": 0.58, "r²SCAN": 0.42}, "barrier_on_the_curves_eV": {"HSE06": 0.05, "DD-r²SCAN": 0.0, "HISS": 0.06, "r²SCAN": 0.07}, "Marcus's_barrier_eV": {"HSE06": 0.05, "DD-r²SCAN": 0.0, "HISS": 0.06, "r²SCAN": 0.07}, "emitted_light_eV": {"DD-r²SCAN": 0.09}, "absorbed_light_that_frees_the_carrier_eV": {"HSE06": 1.64, "DD-r²SCAN": 2.26, "HISS": 1.9, "r²SCAN": 1.48}, "doubts_on_the_cross_section": "With the coupling at Sb_N(-2) instead, HSE06 gives 6.9e-22 cm². A point charge overstates the repulsion of so heavy or weakly screened a carrier.", "direct_multiphonon_cross_section_at_300_K_cm²": {"HSE06": 7.6e-20, "DD-r²SCAN": 3.1e-19, "HISS": 7.6e-20, "r²SCAN": 2.9e-20}, "its_range_among_the_hybrids_in_decades": 0.6, "in_HSE06": {"coupling_eV_per_u½Å": 0.025, "coupling_taken_at": "Sb_N(-3)", "Sommerfeld_factor_at_300_K": 1.1e-05, "coefficient_at_300_K_cm³_per_s": 1e-12, "cross_section_cm²": {"150 K": 1.9e-21, "450 K": 4.2e-19}, "its_activation_energy_near_300_K_eV": 0.12}}, "hole_capture": {"reaction": "Sb_N(-3) + h⁺ → Sb_N(-2)", "centre": "attractive", "energy_released_eV": {"HSE06": 5.23, "DD-r²SCAN": 5.94, "HISS": 6.04, "r²SCAN": 4.57}, "barrier_on_the_curves_eV": {"HSE06": "over 2.5", "DD-r²SCAN": "over 2.5", "HISS": "over 2.5", "r²SCAN": "over 2.5"}, "Marcus's_barrier_eV": {"HSE06": "over 2.5", "DD-r²SCAN": "over 2.5", "HISS": "over 2.5", "r²SCAN": "over 2.5"}, "emitted_light_eV": {"HSE06": 4.12, "DD-r²SCAN": 4.69, "HISS": 4.72, "r²SCAN": 3.51}, "its_width_at_0_K_eV": {"HSE06": 0.47, "DD-r²SCAN": 0.47, "HISS": 0.47, "r²SCAN": 0.47}, "absorbed_light_that_frees_the_carrier_eV": {"DD-r²SCAN": 6.86}, "doubts_on_the_cross_section": "In HSE06 the capture releases over three times its relaxation energy, where one vibration gives far too little, and other routes usually take over. An attractive centre often captures much faster through its hydrogen-like states.", "direct_multiphonon_cross_section_at_300_K_cm²": {"HSE06": "under 1e-24", "DD-r²SCAN": "under 1e-24", "HISS": "under 1e-24", "r²SCAN": "under 1e-24"}, "in_HSE06": {"coupling_eV_per_u½Å": 0.0089, "coupling_taken_at": "Sb_N(-2)", "Sommerfeld_factor_at_300_K": 62.0}}, "agreement_between_methods": {"the_level_lies": {"in the gap's upper half": "HSE06, DD-r²SCAN, HISS and r²SCAN"}, "the_lower_barrier_on_the_curves_is": {"the electron's": "HSE06, DD-r²SCAN, HISS and r²SCAN"}, "the_electron's_capture_is": {"not inverted": "HSE06, HISS and r²SCAN", "inverted": "DD-r²SCAN"}, "the_hole's_capture_is": {"inverted": "HSE06, DD-r²SCAN, HISS and r²SCAN"}, "range_of_λ_among_the_hybrids_as_percent_of_its_mean": 13}, "atoms_in_HSE06": {"orbital_that_takes_the_carrier": "By Löwdin's projections at x = 0.5 and one k-point, which can make like atoms differ, it has 31% on Sb1 (mostly p), 17% on Si3 (mostly p), 10% on Si2 (mostly p) and 6% on N1 (mostly p), and 3% on the half of the atoms that is furthest from the defect.", "bonds_and_near_distances_that_change_most_Å_from_-2_to_-3": ["Si6–N2 2.633 → 2.006", "Si6–N4 1.769 → 1.981", "Si5–N2 1.654 → 1.728", "Si3–Sb1 2.427 → 2.494", "Si4–N2 1.646 → 1.710", "Si3–N3 1.779 → 1.843"], "columns": "atom | place at x = 0, in Å from the defect's middle | move to x = 1, in Å | moments at x = 0 and 1, in μB | Bader charges likewise", "nearest_atoms": ["Sb1 | 0.87 -0.16 -0.23 | 0.17 -0.10 -0.22 | 0.00 0.24 | -0.07 -0.38", "Si1 | -0.95 -1.35 0.70 | 0.14 0.03 -0.06 | 0.00 0.05 | 1.50 1.48", "Si2 | -0.83 0.90 1.64 | -0.08 0.00 -0.08 | 0.00 0.10 | 2.11 2.06", "Si3 | -0.85 1.16 -1.31 | -0.04 -0.01 0.14 | 0.00 0.14 | 2.18 1.99", "N1 | 2.51 -2.28 0.22 | 0.12 -0.11 0.07 | 0.00 0.08 | -2.37 -2.37", "N2 | 0.14 -2.44 -1.53 | -0.09 -0.33 -0.02 | 0.00 0.02 | -2.29 -2.33", "Si4 | 1.72 -2.82 -1.30 | 0.01 0.07 0.06 | 0.00 0.05 | 3.17 3.04", "N3 | -0.91 0.15 -2.77 | -0.06 -0.02 0.07 | 0.00 0.01 | -2.39 -2.37", "Si5 | -0.67 -1.62 -2.71 | -0.02 -0.04 0.08 | 0.00 0.01 | 3.18 3.13", "Si6 | -0.06 -5.05 -1.24 | 0.01 0.29 -0.04 | 0.00 0.00 | 3.18 3.16", "N4 | 0.10 -6.82 -1.23 | 0.02 0.08 0.00 | 0.00 0.00 | -2.39 -2.35"]}, "curves_in_HSE06": {"columns": "x | Q in u½Å | the cell's energy in eV above its own minimum, of Sb_N(-2) | of Sb_N(-3). Brackets mark a point that the curve leaves out, as one charge's electrons are changing their state there or before it, and a dash one that wasn't obtained.", "points": ["-1.13 | -5.10 | 2.631 | –", "-0.87 | -3.93 | 1.430 | –", "-0.61 | -2.74 | 0.632 | (1.795)", "-0.35 | -1.59 | 0.194 | 1.192", "0.00 | 0.00 | 0.000 | 0.661", "0.25 | 1.13 | 0.074 | 0.409", "0.50 | 2.25 | 0.264 | 0.214", "0.75 | 3.38 | 0.537 | 0.067", "1.00 | 4.51 | 0.898 | 0.000", "1.39 | 6.24 | 1.846 | 0.322", "1.50 | 6.77 | 2.332 | 0.632", "1.68 | 7.58 | 3.430 | 1.469", "1.83 | 8.26 | 4.860 | 2.687"]}, "host_crystal": {"primitive_cell_Å": ["0.0000 0.0000 -2.9061", "3.8027 -6.5865 0.0000", "-7.6055 0.0000 0.0000"], "supercell_matrix": [[0, 2, 1], [0, 1, -1], [-4, -1, 0]], "nearest_image_Å": 13.2, "means_over_directions_in_r²SCAN": {"optical_permittivity": 4.02, "static_permittivity": 7.75, "mean_longitudinal_optical_phonon_meV": 130}, "masses_of_one_band_and_valley_in_HSE06": {"electron": {"density_of_states": 0.71, "harmonic_mean": 0.47}, "hole": {"density_of_states": 1.0, "harmonic_mean": 0.96}}}, "notes_on_the_results": {"notes_with_values_in_HSE06_unless_they_name_another_method": ["In Sb_N(-2), Sb has left its site.", "In Sb_N(-3), Sb has left its site.", "Sb_N(-3) is never the lowest charge (a negative U), by at least 0.09 eV: -2 and -4 are equal at 5.14 eV from the valence band's edge."]}, "run_times": ["HSE06 relaxation and search for lower electronic states in our DFT code, 3 runs (168 atoms): 20 to 37 s each on one H200.", "HSE06 in our DFT code: both charges' relaxations, the points of both curves, and the searches for lower electronic states (168 atoms): 125 s on one H200.", "HSE06 relaxation of the perfect supercell, and band edges in the primitive cell, in our DFT code (168 atoms): 27 s on one H200.", "HSE06 electron–phonon couplings with the band edges in our DFT code (168 atoms): 81 s on one H200.", "DD-r²SCAN in our DFT code: both charges' relaxations, the points of both curves, and the searches for lower electronic states (168 atoms): 191 s on one H200.", "DD-r²SCAN relaxation of the perfect supercell, and band edges in the primitive cell, in our DFT code (168 atoms): 17 s on one H200.", "HISS in our DFT code: both charges' relaxations, the points of both curves, and the searches for lower electronic states (168 atoms): 260 s on one H200.", "HISS relaxation of the perfect supercell, and band edges in the primitive cell, in our DFT code (168 atoms): 37 s on one H200.", "r²SCAN in our DFT code: both charges' relaxations, the points of both curves, and the searches for lower electronic states (168 atoms): 353 s on 32 vCPUs (AMD EPYC).", "r²SCAN relaxation of the perfect supercell, and band edges in the primitive cell, in our DFT code (168 atoms): 12 s on 32 vCPUs (AMD EPYC)."]}